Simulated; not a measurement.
{"formula": "Sc3RhGa3Ge2", "space_group": "P-62m", "property": "relaxed structure and formation energy", "method": {"name": "r²SCAN", "program": "dft", "known_error": "On alloys and other crystals with few anions or none in our tests, it missed measured formation enthalpies by 0.05 eV per atom and volumes by 1.5% on average. Its competing phases and elements may have used any of our builds. Put on one zero, their energies agreed within 0.13 meV per atom in nine of ten, but about one magnetic run in fifty ended in another state."}, "notes": ["A learned potential took the relaxation's first steps, and DFT finished it. No distortion of lower symmetry was looked for, except any that an order of spins or orbitals brings, so the crystal may be unstable against one.", "The hull is built from a list of measured and predicted phases of these elements, in the same method. Most of those were relaxed by a learned potential and then loosely by DFT, which in a few left the potential's cell as it was.", "In our tests the cohesive energies of 22 transition metals missed by 0.4 eV per atom on average, and a compound carries its elements' errors in proportion.", "The states at the Fermi level are averaged over about 0.1 eV.", "The formation energy is relative to hcp Sc (ferromagnetic in r²SCAN, unlike the real metal; the moments lower that metal by about 40 meV per Sc atom), fcc Rh, α-Ga and diamond Ge.", "Our list of phases has no other structure of this formula, so none was compared."], "values": {"formation_energy_eV_per_atom": -0.847, "energy_above_hull_meV_per_atom": 0, "cohesive_energy_eV_per_atom": 4.6, "band_gap_eV": 0.0, "states_at_fermi_level_per_eV_per_atom": 0.26, "unenhanced_sommerfeld_coefficient_mJ_per_K2_per_mol_of_atoms": 0.61, "density_g_per_cm3": 6.35, "volume_Å3_per_atom": 17.22, "magnetic_order": "none", "dimensions_of_bonding": 3, "is_polar": false, "nearest_neighbours_Å": {"Rh–Ga": 2.58, "Ga–Ge": 2.59, "Sc–Rh": 2.75}, "neighbours": {"Sc": "1 Rh at 2.75 Å, 4 Ge at 2.85 Å, 6 Ga (2 at 3.07 and 4 at 3.13 Å) and 4 Sc at 3.48 Å", "Rh": "6 Ga at 2.58 Å and 3 Sc at 2.75 Å", "Ga": "2 Rh at 2.58 Å, 2 Ge at 2.59 Å, 2 Ga at 2.77 Å and 6 Sc (2 at 3.07 and 4 at 3.13 Å)", "Ge": "3 Ga at 2.59 Å and 6 Sc at 2.85 Å"}, "shortest_distances_of_other_pairs_Å": {"Ge–Ge": 3.84}, "lowest_mixture_of_other_formulas": [{"formula": "ScGe", "space_group": "Cmcm", "share_of_atoms": 0.418, "formation_energy_eV_per_atom": -0.895, "structure_is_from": "the Materials Project"}, {"formula": "Sc2Rh3Ga9", "space_group": "C2/c", "share_of_atoms": 0.366, "formation_energy_eV_per_atom": -0.7, "structure_is_from": "Alexandria"}, {"formula": "Sc3RhGa5", "space_group": "P-62m", "share_of_atoms": 0.176, "formation_energy_eV_per_atom": -0.812, "structure_is_by_analogy": true}, {"formula": "ScRhGe", "space_group": "P-62m", "share_of_atoms": 0.039, "formation_energy_eV_per_atom": -1.055, "structure_is_from": "the Materials Project"}], "energy_above_that_mixture_meV_per_atom": -32}, "structure": {"cell": {"a": 6.655, "c": 4.04}, "sites": [["Sc", "3f", 0.4129, 0, 0], ["Rh", "1a", 0, 0, 0], ["Ga", "3g", 0.76, 0, 0.5], ["Ge", "2d", "1/3", "2/3", 0.5]], "relaxed_in": "r²SCAN", "before_relaxation": {"source": "a calculated one from the Open Quantum Materials Database", "space_group": "P-62m", "cell": {"a": 6.709, "c": 4.052}, "sites": [["Sc", "3f", 0.4125, 0, 0], ["Rh", "1a", 0, 0, 0], ["Ga", "3g", 0.7592, 0, 0.5], ["Ge", "2d", "1/3", "2/3", 0.5]]}}, "notes_on_the_results": {"notes": ["The relaxed crystal is itself among the listed phases, one from OQMD.", "No lower state came from starting with parallel spins."]}, "run_times": {"relaxation_and_ground_state": ["The learned potential PET-MAD, first guess at the structure, which DFT may not use (9 atoms): 10 s on 4 vCPUs (AMD EPYC).", "r²SCAN single point, 5 runs (9 atoms): from 14 s (96 k-points, spin-polarised) to 27 s (768 k-points) on 4 vCPUs (AMD EPYC), summing to 95 s.", "r²SCAN relaxation (9 atoms, 324 k-points, 5 steps): 22 s on 4 vCPUs (AMD EPYC).", "r²SCAN single point with band energies (9 atoms, 360 k-points, bands at 134 k-points): 28 s on 4 vCPUs (AMD EPYC).", "Together these used 10 vCPU-minutes."]}}